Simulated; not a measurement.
{"title": "Sn (adatom) + Si (top layer) → Sn (top layer) + Si (adatom), on Si₀.₅Ge₀.₅(001)-2×1, strained to the lattice of Si (−2.0%), with its path", "sort": "an adatom's exchange into the top layer", "process": "epitaxy on Si₀.₅Ge₀.₅ from the vapour, or its doping, pretreatment or contamination", "equation": "Sn (adatom) + Si (top layer) → Sn (top layer) + Si (adatom)", "surface": "Si₀.₅Ge₀.₅(001)-2×1, strained to the lattice of Si (−2.0%): rows of dimers, eight to a cell. It is clean. Before the step it holds one adatom, in the lowest place that was found outside the top layer. The displaced atom ends wherever the lowest path that was found leaves it, which needn't be its own lowest place.", "series": [{"series": "an adatom's exchange into the top layer, as the crystal changes (dopant: Sn; face: (001)-2×1; cover: none; strain: that of growth on Si)", "what_changes": "the crystal", "here": "Si₀.₅Ge₀.₅"}, {"series": "an adatom's exchange into the top layer, as the dopant changes (crystal: Si₀.₅Ge₀.₅; face: (001)-2×1; cover: none; strain: that of growth on Si)", "what_changes": "the dopant", "here": "Sn"}], "method": {"slab": "The slab has 7 atomic layers, and was built, before its strain, at the weighted mean of the r²SCAN+rVV10 lattice constants of Si and Ge. Its atoms are in one fixed random arrangement, apart from the site's, and other arrangements would give other values. Its lowest two layers are held, as is the underside's ending of H. The top's reconstruction and cover were chosen, and weren't tested against others. For this record DFT relaxed all but the 64 held atoms of the slab's 145 (SnGe₅₅Si₅₇H₃₂), in a periodic cell of 15.37 by 15.37 Å at 90° (2.36 nm²) that is 25 Å high.", "dft": "Plane-wave PAW DFT in our DFT code, with a cutoff of 510 eV (around which the plane waves fade out), the single k-point (0.25, 0.25), Gaussian smearing of 0.02 eV and a dipole correction. Structures were converged on r²SCAN+rVV10's own forces, to 0.03 eV/Å unless a doubt says otherwise, by our optimiser, in which a learned potential only chooses the next point. Each energy is then a single point with a search for lower electronic states, magnetic ones included. The values in HSE06-D3(BJ), rev-vdW-DF2 and RPBE are such single points on r²SCAN+rVV10's structures, and not those methods' own minima or saddles. RPBE has no dispersion term, so can put a state that dispersion binds, as it does a large adsorbed molecule, far too high.", "search": "Paths were searched with the potential PET-MAD (PET-MAD-S 1.6, learned from r²SCAN without spin), with D3(BJ) added. It relaxed 30 chains of images to 3 given ends, and found 26 paths, repeats included. 5 of the lowest paths were then tried in DFT. The record gives one that runs downhill from the gas if there is one, and otherwise the lowest, preferring those without side reactions. Each saddle has a negative curvature in DFT, and was followed down on both sides. A lower path, or another reaction altogether, may exist.", "zero_point_terms": "They are harmonic, from the vibrations of 6 atoms at and around the reacting bonds, with all the others held. Each is for r²SCAN+rVV10's own states, and needn't suit a method whose value is between others. ", "warnings": "The optimiser's points go through the program's interface for dynamics, which can warn of a trajectory's energy whenever the search jumps to an unrelated structure. A real change of electronic state at a given structure shows against its single point, and is then listed as a doubt."}, "known_errors": ["This sort of step hasn't been checked against measurements. Where 17 of our saddles' energies from the gas were set against experiments, mostly for small molecules on silicon and metals, r²SCAN+rVV10 was off by 0.38 eV on average (70% of their mean size), and too low in 16. On the same structures the error was 0.30 eV (55%) in rev-vdW-DF2, 0.28 eV (51%) in RPBE.", "In 94 random steps of this kind, a second search with two to four times the tries found a path more than 0.1 eV lower, or one with no barrier, in 6, where barriers averaged 1.0 eV. Six slower ones hadn't ended, and neither search can find a mechanism that wasn't among its routes.", "On our structures, mostly of non-metals, VASP's single points repeated 133 of r²SCAN+rVV10's barriers to 0.008 eV on average (1% of their mean size), and 159 reaction energies to 0.012 eV (1%). A finer k-mesh moved such values by under 0.01 eV on average (under 1%), and by 0.17 eV at most.", "Energies are electronic ones, extrapolated to no smearing, with no zero-point, thermal or entropy terms and no spin–orbit coupling. They hold for this slab and coverage, and the slab's size wasn't varied for this case."], "doubts": ["Some of these results are doubtful; see the notes after them."], "reacting_bonds": {"site_and_mechanism": "the Sn adatom takes a top Si atom's place, and pushes it out onto the surface"}, "outcome": "Two saddles were found on the path.", "values": [{"quantity": "barrier", "definition": "The energy of saddle 2 less that of the surface before the step. It's the path's largest rise from a minimum to a later saddle.", "eV": {"r²SCAN+rVV10": 1.63, "HSE06-D3(BJ)": 1.85, "rev-vdW-DF2": 1.51, "RPBE": 1.53}, "agreement": "The slab's 3 methods with dispersion span 0.34 eV, or 21% of r²SCAN+rVV10's value.", "zero_point_term_to_add_eV": {"r²SCAN+rVV10": -0.03}}, {"quantity": "reverse barrier", "definition": "The energy of saddle 2 less that of the path's end. It's the largest such rise on the way back from the path's end.", "eV": {"r²SCAN+rVV10": 1.01, "HSE06-D3(BJ)": 1.06, "rev-vdW-DF2": 0.84, "RPBE": 0.88}, "agreement": "The slab's 3 methods with dispersion span 0.22 eV, or 22% of r²SCAN+rVV10's value.", "zero_point_term_to_add_eV": {"r²SCAN+rVV10": -0.02}}, {"quantity": "reaction energy", "definition": "The energy of the path's end less that of the surface before the step. It's negative where the step releases energy. The product is the minimum in which this path ends, and may not be the lowest.", "eV": {"r²SCAN+rVV10": 0.62, "HSE06-D3(BJ)": 0.79, "rev-vdW-DF2": 0.66, "RPBE": 0.65}, "agreement": "The slab's 3 methods with dispersion agree on the sign, and span 0.17 eV, or 27% of r²SCAN+rVV10's value. RPBE, without dispersion, has the same sign as r²SCAN+rVV10.", "zero_point_term_to_add_eV": {"r²SCAN+rVV10": -0.01}}, {"quantity": "reaction energy to the lowest product found", "definition": "The same equation's energy, to the lowest product of a separate search over sites and conformers, which a learned potential proposed and DFT relaxed. No path to that product was calculated. This case's series take this value. In it Si3 is bonded to Si30, Ge2 and Ge14; Sn145 is bonded to Si31, Ge19 and Ge4.", "eV": {"r²SCAN+rVV10": 0.49, "HSE06-D3(BJ)": 0.49, "rev-vdW-DF2": 0.5, "RPBE": 0.56}, "agreement": "The slab's 3 methods with dispersion agree on the sign, and span 0.01 eV, or 2% of r²SCAN+rVV10's value. RPBE, without dispersion, has the same sign as r²SCAN+rVV10."}], "rate_constants": {"about": "log₁₀ of rates in s⁻¹ over one saddle at one site, by harmonic transition-state theory. Each takes its method's energies, and r²SCAN+rVV10's quantum vibrations of the atoms that the zero-point terms cover, with those under 50 cm⁻¹ raised to that. The spread is that of the methods with dispersion. It isn't the whole error, since tunnelling, other paths, anharmonic motion and the other atoms' entropy are left out. None is given where a barrier is too low for the theory, or from a molecule that the method binds by under 3kT. They haven't been checked against measurements, and aren't rates of growth or etching.", "tables": [{"of": "From the surface before the step over saddle 2. ", "rates": [{"celsius": 400, "log10_per_second": {"r²SCAN+rVV10": 0.6, "HSE06-D3(BJ)": -1.0, "rev-vdW-DF2": 1.5, "RPBE": 1.4}, "spread_in_decades": 2.5}, {"celsius": 600, "log10_per_second": {"r²SCAN+rVV10": 3.4, "HSE06-D3(BJ)": 2.2, "rev-vdW-DF2": 4.1, "RPBE": 4.0}, "spread_in_decades": 1.9}, {"celsius": 800, "log10_per_second": {"r²SCAN+rVV10": 5.2, "HSE06-D3(BJ)": 4.1, "rev-vdW-DF2": 5.7, "RPBE": 5.6}, "spread_in_decades": 1.6}, {"celsius": 1000, "log10_per_second": {"r²SCAN+rVV10": 6.4, "HSE06-D3(BJ)": 5.5, "rev-vdW-DF2": 6.9, "RPBE": 6.8}, "spread_in_decades": 1.4}]}, {"of": "Backwards from the path's end over saddle 2.", "rates": [{"celsius": 400, "log10_per_second": {"r²SCAN+rVV10": 5.4, "HSE06-D3(BJ)": 5.1, "rev-vdW-DF2": 6.7, "RPBE": 6.4}, "spread_in_decades": 1.6}, {"celsius": 600, "log10_per_second": {"r²SCAN+rVV10": 7.2, "HSE06-D3(BJ)": 6.9, "rev-vdW-DF2": 8.1, "RPBE": 7.9}, "spread_in_decades": 1.2}, {"celsius": 800, "log10_per_second": {"r²SCAN+rVV10": 8.2, "HSE06-D3(BJ)": 8.0, "rev-vdW-DF2": 9.0, "RPBE": 8.9}, "spread_in_decades": 1.0}, {"celsius": 1000, "log10_per_second": {"r²SCAN+rVV10": 9.0, "HSE06-D3(BJ)": 8.8, "rev-vdW-DF2": 9.6, "RPBE": 9.5}, "spread_in_decades": 0.8}]}]}, "notes": ["Some of this surface's bare mixed dimers have Si up, as a row's tilts were started alternating. ", "HSE06-D3(BJ)'s values are less sure, since the program warned of the surface before the step, saddle 1, saddle 2 and the path's end (dispersion reference change)."], "states": {"about": "All of these are r²SCAN+rVV10's, unless a key names another method. An atom's number is its place in the cell, and a bonded neighbour is any atom within about 1.3 times the sum of the covalent radii, which at a saddle can be a mere contact. Energies count from the surface before the step, with any arriving gas far away. An imaginary wavenumber is from DFT's curvature along a direction that the optimiser's model gave, so its size is a lower limit. Bader's charges are left out where their basins were doubtful, and on a slab with covalent bonds between like atoms, where their signs can mislead. Löwdin's are on another scale, and are too positive by the electrons that their orbitals miss, as their mean shows. Atoms' moments are Hirshfeld's. A slab's gap and edges are those of the whole thin slab at its k-points, surface states and underside included, so they aren't the material's own. Those points omit Γ, so they can overstate even the slab's gap, and serve only to compare states. The dipole is the whole cell's, and is positive where its positive end is on top.", "in_order": [{"state": "the surface before the step", "is": "a minimum", "energy_eV": 0.0, "bonded_neighbours_Å": {"Si15": "Si27 2.37, Si31 2.39, Ge16 2.51, Sn145 2.64", "Sn145": "Si15 2.64, Si3 2.70, Si31 2.83"}, "loewdin_charges_e": {"Si15": -0.02, "Sn145": 0.25, "mean of all atoms": 0.04}, "gap_eV": {"r²SCAN+rVV10": 0.7, "HSE06-D3(BJ)": 1.05}, "band_edges_from_the_vacuum_eV": {"r²SCAN+rVV10": {"highest_filled": -5.07, "lowest_empty": -4.38}, "HSE06-D3(BJ)": {"highest_filled": -5.19, "lowest_empty": -4.13}}, "dipole_e_Å": -0.09}, {"state": "the path's start", "is": "a minimum", "energy_eV": 0.0}, {"state": "saddle 1", "is": "a saddle", "energy_eV": 1.22, "imaginary_wavenumber_per_cm": 129, "bonded_neighbours_Å": {"Si15": "Si27 2.40, Si11 2.82, Ge16 2.47, Sn145 2.49", "Sn145": "Si15 2.49, Si31 2.69, Si27 3.04"}, "loewdin_charges_e": {"Si15": 0.13, "Sn145": 0.24, "mean of all atoms": 0.04}, "gap_eV": {"r²SCAN+rVV10": 0.69, "HSE06-D3(BJ)": 1.05}, "dipole_e_Å": -0.19, "other_bonds_since_the_reactants": "Si11–Si15 and Si27–Sn145 formed, and Si3–Sn145 and Si15–Si31 parted"}, {"state": "intermediate 1", "is": "a minimum", "energy_eV": 1.09, "other_bonds_since_the_reactants": "Si11–Si15 and Si27–Sn145 formed, and Si3–Sn145 and Si15–Si31 parted"}, {"state": "saddle 2", "is": "a saddle", "energy_eV": 1.63, "imaginary_wavenumber_per_cm": 142, "bonded_neighbours_Å": {"Si15": "Si11 2.37, Si27 2.66, Si12 2.83, Ge16 2.61, Sn145 2.64", "Sn145": "Si15 2.64, Si31 2.65, Si27 2.68"}, "loewdin_charges_e": {"Si15": 0.1, "Sn145": 0.16, "mean of all atoms": 0.04}, "moments_muB": {"cell": 0.0, "Si12": -0.3, "Sn145": 0.22}, "gap_eV": {"r²SCAN+rVV10": 0.44, "HSE06-D3(BJ)": 0.72}, "dipole_e_Å": -0.15, "other_bonds_since_the_reactants": "Si11–Si15, Si12–Si15 and Si27–Sn145 formed, and Si3–Sn145 and Si15–Si31 parted"}, {"state": "the path's end", "is": "a minimum", "energy_eV": 0.62, "bonded_neighbours_Å": {"Si15": "Si11 2.31, Si12 2.36, Sn145 2.85", "Sn145": "Si27 2.63, Si31 2.68, Si15 2.85, Ge16 2.70"}, "loewdin_charges_e": {"Si15": 0.06, "Sn145": 0.29, "mean of all atoms": 0.04}, "gap_eV": {"r²SCAN+rVV10": 0.73, "HSE06-D3(BJ)": 1.07}, "dipole_e_Å": -0.17, "other_bonds_since_the_reactants": "Si11–Si15, Si12–Si15, Ge16–Sn145 and Si27–Sn145 formed, and Si3–Sn145, Si15–Ge16, Si15–Si27 and Si15–Si31 parted"}]}, "structures": {"about": "Positions in Å of the reacting groups and the atoms that hold them, with the vacuum along +z. The slab is periodic in its plane, so two bonded atoms may be printed a cell apart. The minima and saddles are r²SCAN+rVV10's.", "the path's start": "Si3 8.34 15.23 15.36; Si11 8.33 7.85 15.59; Si12 10.53 7.74 14.84; Si15 8.52 11.65 15.29; Ge16 10.99 11.58 15.73; Si27 7.86 9.68 14.15; Si31 7.87 13.43 13.84; Sn145 6.82 13.29 16.47", "saddle 1": "Si3 8.22 15.32 15.59; Si11 8.53 7.99 15.57; Si12 10.66 7.60 14.70; Si15 8.95 10.78 15.75; Ge16 11.38 11.20 15.72; Si27 7.92 9.61 13.93; Si31 7.78 13.50 14.13; Sn145 6.63 11.68 15.74", "saddle 2": "Si3 8.23 15.27 15.61; Si11 8.51 7.79 15.19; Si12 10.82 7.80 15.06; Si15 9.20 9.80 16.24; Ge16 11.38 11.16 15.74; Si27 7.88 9.68 13.94; Si31 7.83 13.46 14.12; Sn145 7.23 11.50 15.80", "the path's end": "Si3 8.30 15.25 15.63; Si11 8.27 7.69 15.13; Si12 10.77 7.91 15.27; Si15 9.30 8.86 16.84; Ge16 11.57 11.62 15.69; Si27 7.74 9.50 13.86; Si31 7.89 13.44 14.17; Sn145 8.90 11.29 15.40"}, "notes_on_the_results": {"doubts": ["The program warned of the lowest product in HSE06-D3(BJ) (dispersion reference change).", "The single point of saddle 2 has a force of 0.28 eV/Å, where the run that made its structure had 0.01. That run had no spin, and the single point has moments."]}, "run_times": ["relaxations with the learned potential PET-MAD and D3(BJ), 5 runs (145 atoms): 102 to 732 s each on 8 vCPUs (AMD EPYC).", "r²SCAN+rVV10 relaxation in our DFT code, with the learned potential PET-MAD choosing the steps, 10 runs (145 atoms): 76 to 388 s each on 16 vCPUs (AMD EPYC, Intel Xeon).", "r²SCAN+rVV10 single point in our DFT code, with a search for lower electronic states, 15 runs (145 atoms): 208 to 1,105 s each on 16 vCPUs (AMD EPYC, AMD EPYC 9755, Intel Xeon).", "search for the step's paths with the learned potential PET-MAD and D3(BJ) (145 atoms): 4,311 s on 16 vCPUs (Intel Xeon).", "r²SCAN+rVV10 search for saddles and their ends in our DFT code, with the learned potential PET-MAD choosing the steps, 2 runs (145 atoms): 8,872 to 54,186 s each on 16 vCPUs (AMD EPYC, Intel Xeon).", "rev-vdW-DF2 single point in our DFT code, with a search for lower electronic states, 2 runs (145 atoms): 144 to 220 s each on 16 vCPUs (AMD EPYC 9755, Intel Xeon).", "RPBE single point in our DFT code, with a search for lower electronic states, 2 runs (145 atoms): 129 to 166 s each on 16 vCPUs (AMD EPYC 9755, Intel Xeon 6975P-C).", "HSE06-D3(BJ) single point in our DFT code, with a search for lower electronic states, 2 runs (145 atoms): 27 to 28 s each on one H100.", "rev-vdW-DF2 single points on 3 structures in our DFT code, with a search for lower electronic states (145 atoms): 379 s on 16 vCPUs (AMD EPYC).", "RPBE single points on 3 structures in our DFT code, with a search for lower electronic states (145 atoms): 626 s on 16 vCPUs (Intel Xeon).", "HSE06-D3(BJ) single points on 3 structures in our DFT code, with a search for lower electronic states (145 atoms): 95 s on one H100.", "r²SCAN+rVV10 force constants by finite differences in our DFT code, 4 runs (145 atoms): 562 to 766 s each on 16 vCPUs (AMD EPYC)."]}